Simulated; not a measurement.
{"property": "capture of carriers at a defect's level", "host": "β-Ga₂O₃", "formula": "Ga2O3", "space_group": "C2/m", "defect": "F on a site of O next to Li on a site of Ga", "symbol": "F_O–Li_Ga", "level": "(+1/0)", "lies_on": "site 1 of Ga's 2 kinds (4 O at a mean 1.84 Å in the crystal) and site 1 of O's 3 kinds (3 Ga at a mean 1.91 Å in the crystal)", "series": ["Capture at the levels of F_O–Li_Ga in β-Ga₂O₃", "Capture at the (+1/0) level of F_O in β-Ga₂O₃, alone and with a neighbouring defect", "Capture at the (+1/0) level of Li_Ga in β-Ga₂O₃, alone and with a neighbouring defect"], "method": "Every value is calculated by DFT, and not measured, in our plane-wave PAW DFT code. Each is under its method's name: the screened hybrid HSE06; DD-r²SCAN, which is r²SCAN with a share of 1/ε∞ = 0.265 of unscreened exact exchange; the middle-range hybrid HISS; or plain r²SCAN, whose gap is too narrow. The cell has 170 sites, on r²SCAN's lattice, with one mean-value k-point and smooth cutoffs centred on 510 eV (HSE06 and HISS) and 570 eV (DD-r²SCAN and r²SCAN). Each charge's start came from a search of many sites, shapes and spins in r²SCAN and HSE06, on an earlier build. HSE06 relaxed those starts. To find two states that a downhill path joins, one charge's structure is then given the other charge and relaxed. Each method relaxed both states at those spins, and followed each along the line through the minima, with closed shells kept unpolarised. Lower electronic states were searched for at both minima's structures, and not at the other points. The points take a looser SCF tolerance than the default, which moved a test's energy by under 0.2 meV. Where the carrier leaves its orbital on the defect, the difference of the two curves is extended as a straight line. Levels have Kumagai and Oba's correction (Phys. Rev. B 89, 195205), and count from that method's own band edges. The ions beyond the cell are added, as a second vibration that a point charge displaces, to the relaxation energies, Huang–Rhys factors, light, barriers and cross-sections. Cross-sections follow Alkauskas, Yan and Van de Walle (Phys. Rev. B 90, 075202), on each method's anharmonic curves. All take HSE06's electron–phonon coupling with the bands within 26 meV of the edge, uncorrected for the cell's charge, and a point charge's Sommerfeld factor at HSE06's harmonic mean mass. That analysis is by our own code. There is no spin–orbit coupling, dispersion term, vibrational entropy or narrowing of the gap by vibrations.", "lab_check": {"result": "This kind missed most of the marks that were set before it was compared with measurements. Only its levels passed. The figures are HSE06's, mostly for Si, Ge and GaN, and no gate oxide or silicon nitride was checked.", "levels": "Passed in HSE06 and DD-r²SCAN, and missed in the other two. 55 of 57 were found, and missed by 0.13 eV on average (10% of the gap), and by up to 0.67. DD-r²SCAN's missed by 0.13, HISS's by 0.18 and r²SCAN's by 0.28. Differences within a host missed by 0.14 eV, which is 90% of their mean size, though those over 0.2 eV had the right sign in 93% of pairs. The only three in oxides (Ga₂O₃ and ZnO) were all about 0.4 eV too shallow (34 to 71% of their depth). HSE06's gaps of GaN and AlN are 8% too narrow, and the other hybrids' 5 to 16% too wide. Oxides' gaps may be further off.", "relaxation_energies": "Missed. 20 were too large by 0.17 eV on average (53% of the measured mean), as an offset and not a factor, and the other hybrids' were larger still. In GaN about 0.07 eV of that comes from how the measured ones are defined. Changes within a host were good to 28%, and those over 0.1 eV had the right sign in 96% of pairs. Ten phonon energies were 37% too low, largely as they leave out the ions beyond the cell.", "light": "Missed. All 16 energies were too low, by 0.45 eV on average (17%; DD-r²SCAN's missed by 12% and HISS's by 11%) and by up to 1.3 in ZnO, though changes over 0.2 eV within a host all had the right sign. Ten widths in GaN were within 11% on average, but their order was unreliable.", "cross_sections": "Missed badly. 30 of 44 got a value. The 16 that release under three times their relaxation energy were off by a median factor of 10, and by up to 10⁵. The other 14 were off by a median factor of about 6,000, and by up to 10¹⁰ or more, nearly all too low, as were all 7 at attractive centres.", "barriers": "Missed. The cross-sections' own had a value for only 11, which missed by 0.02 eV on average, or as much as their size. Of the 16 classical barriers on the curves, 8 were under 0.1 eV, and the rest were 0.12 to 2.3 eV. So a high barrier or a small cross-section here doesn't show that the real capture is slow."}, "known_error": "A random sample, of 69 levels of 25 defects, was repeated in HSE06 in a cell about twice as large, at one k-point. In gaps over 2 eV the levels moved by 0.3% of the gap on average, the relaxation energies by 1.5% of their mean and the barriers by 5% of theirs. In narrower gaps those were 1.3%, 7% and 27%, the last mostly in a few cases. Cross-sections typically moved under twofold, but at worst by over 10⁵ (in Ge). By the later, fuller set of those repeats, about one in nine distances between the minima, and one in seven Huang–Rhys factors, moved by 10% or more. Searching 26 crossings in all coordinates changed their barriers by about 20% of their mean, and lowered 5 by over 0.1 eV. In a small cell, VASP's HSE06 repeated 172 sums of the two relaxation energies to 0.3% of their mean in the wider gaps, and to 0.5% in the narrower. In one more it ended in another electronic state, and was 55% higher. A barrier that rests on an extended curve is rough. Searching 61 defects again, with three times the random moves, found a lower state at 7 of their 183 stable charges (4%).", "definitions": "Q is the mass-weighted distance along the straight line from the higher charge's minimum (x = 0) to the lower's (x = 1). A charge's relaxation energy is its energy at the other's structure above its own minimum. Its phonon energy is from the cell's curvature along Q about that minimum, and its Huang–Rhys factor counts the phonons in its relaxation. A barrier on the curves is the least classical energy at which the two states meet, with the carrier at its band's edge. Tunnelling or a crossing off the line can make a real activation energy far lower, and a repulsive centre's field adds to it. Marcus's is (released − λ)²/4λ, for the mean relaxation energy λ, where the two are within twofold. A capture is inverted if it releases more than the final charge's relaxation energy. Light's energies are vertical ones, between the level and that band's edge. They're given where they lie in the gap and both charges keep the carrier on the defect, and don't show that it glows. A width is at half height, for a Gaussian. It takes one vibration along the line for all those in the cell, and so is narrower than they would give wherever soft and stiff ones both take part. A cross-section is for direct capture by many phonons alone, into one final structure, and is the coefficient over √(3kT/m), with the density-of-states mass. It leaves out capture through excited or hydrogen-like states, other vibrations, Auger capture and light, so a real one can be far larger. The carrier is taken to be in its band, though many oxides trap holes by themselves. A host's atom between the sites, with an empty site beside it, has sometimes just swung aside by about 1 Å, with its bonds whole. A small v is a vacancy.", "notes_with_values_in_HSE06_unless_they_name_another_method": ["In this host HSE06 traps a hole with no defect, about 0.24 eV from its band's edge. So a defect binds one only by as much as its level is deeper than that.", "Some of these results are doubtful; see the notes after them."], "band_gap_eV": {"HSE06": 4.21, "DD-r²SCAN": 5.54, "HISS": 5.39, "r²SCAN": 3.02}, "level_above_valence_band_eV": {"HSE06": 1.06, "DD-r²SCAN": 1.86, "HISS": 1.67, "r²SCAN": 0.32}, "distance_between_the_minima_u½Å": {"HSE06": 2.38, "DD-r²SCAN": 2.44, "HISS": 2.48, "r²SCAN": 2.13}, "longest_move_of_an_atom_Å": {"HSE06": 0.23, "DD-r²SCAN": 0.19, "HISS": 0.18, "r²SCAN": 0.23}, "part_of_each_relaxation_energy_from_ions_beyond_the_cell_eV": 0.3, "states": [{"charge": 1, "net_spin_μB": 2, "structure_in_HSE06": "One F lies on a 3-fold site of O, with 1 Li at 1.87 Å, 2 Ga at 2.04 Å and 1 O at 2.58 Å. One Li lies on a 4-fold site of Ga, with 3 O at 1.83 to 1.93 Å and 1 F at 1.87 Å. Those two atoms are 1.87 Å apart.", "relaxation_is_a_rough_one_from_an_extended_curve_in": "r²SCAN", "relaxation_energy_eV": {"HSE06": 1.13, "DD-r²SCAN": 1.32, "HISS": 1.39, "r²SCAN": 0.75}, "phonon_energy_meV": {"HSE06": 36, "DD-r²SCAN": 37, "HISS": 37, "r²SCAN": 33}, "Huang_Rhys_factor": {"HSE06": 27.0, "DD-r²SCAN": 31.0, "HISS": 33.0, "r²SCAN": 17.0}}, {"charge": 0, "net_spin_μB": 1, "structure_in_HSE06": "One F lies on a 3-fold site of O, with 1 Li at 1.94 Å, 2 Ga at 2.02 to 2.03 Å and 1 O at 2.57 Å. One Li lies on a 4-fold site of Ga, with 3 O at 1.82 to 1.95 Å and 1 F at 1.94 Å. Those two atoms are 1.94 Å apart.", "relaxation_energy_eV": {"HSE06": 1.26, "DD-r²SCAN": 1.48, "HISS": 1.53, "r²SCAN": 0.82}, "phonon_energy_meV": {"HSE06": 42, "DD-r²SCAN": 43, "HISS": 44, "r²SCAN": 38}, "Huang_Rhys_factor": {"HSE06": 27.0, "DD-r²SCAN": 31.0, "HISS": 32.0, "r²SCAN": 18.0}}], "electron_capture": {"reaction": "F_O–Li_Ga(+1) + e⁻ → F_O–Li_Ga(0)", "centre": "attractive", "energy_released_eV": {"HSE06": 3.15, "DD-r²SCAN": 3.69, "HISS": 3.72, "r²SCAN": 2.7}, "barrier_rests_on_an_extended_curve_in": "HSE06, DD-r²SCAN, HISS and r²SCAN", "barrier_on_the_curves_eV": {"r²SCAN": "1.3 to 2.0, by where the extension begins"}, "Marcus's_barrier_eV": {"HSE06": 0.8, "DD-r²SCAN": 0.94, "HISS": 0.88, "r²SCAN": 1.15}, "emitted_light_eV": {"HSE06": 1.89, "DD-r²SCAN": 2.21, "HISS": 2.19, "r²SCAN": 1.87}, "its_width_at_0_K_eV": {"DD-r²SCAN": 0.62, "HISS": 0.64, "r²SCAN": 0.44}, "absorbed_light_that_frees_the_carrier_eV": {"DD-r²SCAN": 5.01, "HISS": 5.11}, "doubts_on_the_cross_section": "The coupling along the line is very weak, as it is where symmetry forbids it, so other vibrations, or a band just past the edge, may carry the capture. An attractive centre often captures much faster through its hydrogen-like states.", "direct_multiphonon_cross_section_at_300_K_cm²": {"HSE06": 7.5e-23, "DD-r²SCAN": 1.2e-24, "HISS": 3e-24}, "its_range_among_the_hybrids_in_decades": 1.8, "in_HSE06": {"coupling_eV_per_u½Å": 0.0015, "coupling_taken_at": "F_O–Li_Ga(0)", "Sommerfeld_factor_at_300_K": 7.7, "coefficient_at_300_K_cm³_per_s": 1.7e-15, "cross_section_cm²": {"150 K": 9e-24, "450 K": 7.3e-22}, "its_activation_energy_near_300_K_eV": 0.13}}, "hole_capture": {"reaction": "F_O–Li_Ga(0) + h⁺ → F_O–Li_Ga(+1)", "centre": "neutral", "energy_released_eV": {"HSE06": 1.06, "DD-r²SCAN": 1.86, "HISS": 1.67, "r²SCAN": 0.32}, "barrier_rests_on_an_extended_curve_in": "DD-r²SCAN, HISS and r²SCAN", "barrier_on_the_curves_eV": {"HSE06": 0.0, "DD-r²SCAN": 0.07, "HISS": 0.02, "r²SCAN": 0.07}, "Marcus's_barrier_eV": {"HSE06": 0.0, "DD-r²SCAN": 0.04, "HISS": 0.01, "r²SCAN": 0.07}, "emitted_light_eV": {"DD-r²SCAN": 0.54, "HISS": 0.28}, "absorbed_light_that_frees_the_carrier_eV": {"HSE06": 2.32, "DD-r²SCAN": 3.33, "HISS": 3.2, "r²SCAN": 1.15}, "doubts_on_the_cross_section": "The coupling was taken at a minimum beyond the stretch over which the curves follow one orbital, so it may be another orbital's.", "direct_multiphonon_cross_section_at_300_K_cm²": {"HSE06": 3.9e-15, "DD-r²SCAN": 8e-16, "HISS": 2.6e-15, "r²SCAN": 2.9e-16}, "its_range_among_the_hybrids_in_decades": 0.7, "in_HSE06": {"coupling_eV_per_u½Å": 0.013, "coupling_taken_at": "F_O–Li_Ga(+1)", "Sommerfeld_factor_at_300_K": 1.0, "coefficient_at_300_K_cm³_per_s": 2.4e-08, "cross_section_cm²": {"150 K": 6.2e-15, "450 K": 2.8e-15}, "its_activation_energy_near_300_K_eV": -0.02}}, "agreement_between_methods": {"the_level_lies": {"in the gap's lower half": "HSE06, DD-r²SCAN, HISS and r²SCAN"}, "the_lower_barrier_on_the_curves_is": {"the hole's": "HSE06, DD-r²SCAN and HISS"}, "the_electron's_capture_is": {"inverted": "HSE06, DD-r²SCAN, HISS and r²SCAN"}, "the_hole's_capture_is": {"not inverted": "HSE06 and r²SCAN", "inverted": "DD-r²SCAN and HISS"}, "range_of_λ_among_the_hybrids_as_percent_of_its_mean": 20}, "atoms_in_HSE06": {"orbital_that_takes_the_carrier": "By Löwdin's projections at x = 0.5 and one k-point, which can make like atoms differ, it has 71% on O3 (mostly p) and 12% on O5 (mostly p), and 1% on the half of the atoms that is furthest from the defect.", "columns": "atom | place at x = 0, in Å from the defect's middle | move to x = 1, in Å | moments at x = 0 and 1, in μB | Bader charges likewise", "nearest_atoms": ["F1 | 0.14 0.00 0.93 | 0.00 0.00 0.01 | 0.00 0.00 | -0.82 -0.82", "Li1 | -0.14 0.00 -0.93 | -0.10 -0.08 -0.04 | 0.01 0.01 | 0.90 0.89", "O1 | 1.14 -0.01 -2.25 | -0.01 0.01 -0.01 | 0.00 0.00 | -1.37 -1.37", "O2 | -1.27 1.53 -1.24 | -0.01 0.01 0.01 | 0.78 0.79 | -0.82 -0.81", "O3 | -1.27 -1.53 -1.25 | -0.06 0.01 0.09 | 0.78 0.00 | -0.82 -1.37", "Ga1 | -0.20 -1.58 2.17 | -0.01 -0.01 -0.03 | 0.00 0.00 | 2.07 2.07", "Ga2 | -0.20 1.58 2.18 | 0.00 -0.01 -0.01 | 0.00 0.00 | 2.07 2.07", "Ga3 | -0.23 -3.07 -0.86 | -0.10 0.10 -0.01 | 0.01 0.00 | 1.98 1.97", "O4 | -0.75 1.53 -3.69 | 0.01 0.00 -0.02 | 0.12 0.11 | -1.27 -1.28", "O5 | -0.75 -1.53 -3.70 | 0.05 0.01 -0.23 | 0.12 0.00 | -1.27 -1.33", "O6 | -3.08 0.00 -2.88 | 0.02 0.03 -0.01 | 0.00 0.00 | -1.34 -1.34", "Ga4 | -3.27 -1.52 -1.51 | 0.12 -0.01 0.05 | 0.01 0.00 | 2.05 2.04", "O7 | -5.12 -1.52 -2.16 | 0.06 0.00 0.00 | 0.00 0.00 | -1.35 -1.34"]}, "curves_in_HSE06": {"columns": "x | Q in u½Å | the cell's energy in eV above its own minimum, of F_O–Li_Ga(+1) | of F_O–Li_Ga(0). Brackets mark a point that the curve leaves out, as one charge's electrons are changing their state there or before it, and a dash one that wasn't obtained.", "points": ["-1.66 | -3.95 | 2.613 | –", "-1.23 | -2.93 | 1.407 | –", "-0.81 | -1.93 | 0.604 | –", "-0.40 | -0.94 | 0.143 | (1.320)", "0.00 | 0.00 | 0.000 | (0.961)", "0.25 | 0.60 | 0.056 | 0.613", "0.50 | 1.19 | 0.221 | 0.280", "0.75 | 1.79 | 0.489 | 0.071", "1.00 | 2.38 | 0.837 | 0.000", "1.35 | 3.22 | (1.299) | 0.149", "1.70 | 4.05 | – | 0.614", "2.04 | 4.87 | – | 1.417", "2.39 | 5.69 | – | 2.622"]}, "host_crystal": {"primitive_cell_Å": ["0.0000 3.0398 0.0000", "-1.3888 0.0000 5.6410", "6.1283 -1.5199 0.0022"], "supercell_matrix": [[-2, -2, -1], [-4, 1, 0], [1, -1, -2]], "nearest_image_Å": 12.6, "means_over_directions_in_r²SCAN": {"optical_permittivity": 3.78, "static_permittivity": 11.0, "mean_longitudinal_optical_phonon_meV": 80}, "masses_of_one_band_and_valley_in_HSE06": {"electron": {"density_of_states": 0.27, "harmonic_mean": 0.27}, "hole": {"density_of_states": 3.7, "harmonic_mean": 3.6}}}, "notes_on_the_results": {"notes_with_values_in_HSE06_unless_they_name_another_method": ["In HSE06 the carrier changes its orbital on the defect between the minima. The curves keep to one orbital, so barriers beyond that change are less sure.", "In r²SCAN the range of the electron's barrier includes an extension from a point at which two orbitals seem to mix, which tends to be too high."]}, "run_times": ["HSE06 relaxation and search for lower electronic states in our DFT code, 3 runs (170 atoms): 28 to 48 s each on one H100.", "HSE06 in our DFT code: both charges' relaxations, the points of both curves, and the searches for lower electronic states (170 atoms): 222 s on one H100.", "HSE06 relaxation of the perfect supercell, and band edges in the primitive cell, in our DFT code (170 atoms): 19 s on one H200.", "HSE06 electron–phonon couplings with the band edges in our DFT code (170 atoms): 240 s on one H100.", "DD-r²SCAN in our DFT code: both charges' relaxations, the points of both curves, and the searches for lower electronic states (170 atoms): 320 s on one H100.", "DD-r²SCAN relaxation of the perfect supercell, and band edges in the primitive cell, in our DFT code (170 atoms): 23 s on one H200.", "HISS in our DFT code: both charges' relaxations, the points of both curves, and the searches for lower electronic states (170 atoms): 479 s on one H100.", "HISS relaxation of the perfect supercell, and band edges in the primitive cell, in our DFT code (170 atoms): 51 s on one H200.", "r²SCAN in our DFT code: both charges' relaxations, the points of both curves, and the searches for lower electronic states (170 atoms): 1,125 s on 32 vCPUs (Intel Xeon 6975P-C).", "r²SCAN relaxation of the perfect supercell, and band edges in the primitive cell, in our DFT code (170 atoms): 30 s on 32 vCPUs (AMD EPYC)."]}